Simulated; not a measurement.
{"step": "TaF4* → TaF3* + F*", "face": "Al₃Ta(110)", "about": "Part of a network of reactions for the thermal atomic layer deposition of Al3Ta on itself. The slab was cut from the crystal at rev-vdW-DF2's lattice (a = 3.846, c = 8.550 Å), and is 8.1 Å thick, with its lowest 57% of atoms held and Al outermost. In rev-vdW-DF2 it had the lowest surface energy of 23 endings of 9 low-index faces that aren't polar, each in its smallest cell, at chemical potentials midway between those of the film's equilibria with its two neighbouring solids. In rev-vdW-DF2's tests of this slab with Cl, CO and an adatom, a finer k-mesh than the energies' moved an energy of adsorption by up to 0.01 eV (0.7%), a wider cell (where the site was the same) by 0.01 eV (0.6%), and more held layers by 0.04 eV (2.3%), where the percentages are of those energies' mean size.", "method": "Plane-wave PAW DFT in our DFT code. rev-vdW-DF2 made the structures and vibrations, from starts that learned potentials proposed, and r²SCAN+rVV10, optB88-vdW and RPBE are single points on those structures. optB88-vdW is close kin to rev-vdW-DF2, so their agreement shows little, and RPBE has no dispersion, so it binds large fragments too weakly. A star marks what is adsorbed. Each fragment is alone in its cell on a clean face, where a film that grows is crowded and rough. Energies are electronic, with no zero-point energy unless they say so. The slab is Al66Ta18, with its lowest 48 atoms held, in a cell of 1.40 nm² by 22.5 Å, with a dipole correction. Its k-mesh is 2×2 shifted for structures and 3×3 for energies, which are extrapolated from a Gaussian smearing of 0.2 eV. Each energy had a search for lower electronic states. rev-vdW-DF2's also tested for a magnet, and the other methods have spin only where it found one. Wavenumbers are with the slab held still, so by the reduced mass the stretch of a bond to one of its atoms is too low, by up to about half where that atom is much the lighter. Reactants and products are each at their lowest found, and apart, from runs that aren't among those timed here. Atoms count as bonded within 1.22 times the sum of their covalent radii plus 0.1 Å, and hollows of different stacking aren't told apart.", "search": "The learned potential PET-MAD began 18 scans and 40 guesses with the bonds half made, and refined the lowest, which it also tried at 24 other places. Another learned potential climbed from 32 copies of the lowest tops. DFT tried 3 of the lowest paths, and a lower one may exist. Moves between sites and conformers are taken to be faster than the step. One calculator jumped between all these structures, which is the likely cause of any warning on its trajectory's energy.", "known_errors": ["Against 15 barriers of small molecules on Ru, Rh, Ir and NiAl, derived from measurements (three are those of functionals that match molecular beams, one of them RPBE), the mean absolute error was 0.41 eV (46% of the mean size) in rev-vdW-DF2, 0.50 (55%) in r²SCAN+rVV10, 0.35 (39%) in optB88-vdW and 0.16 (18%) in RPBE. On average rev-vdW-DF2 put the 7 from the gas 0.56 eV (77%) too low, the 5 splittings on the surface 0.29 eV (31%) too low and the 3 recombinations 0.28 eV (22%) too high. In rev-vdW-DF2, 29 differences between them of over 0.2 eV (0.87 on average) were 58% off, and 86% had the right sign. So rev-vdW-DF2 missed our pass mark (0.2 eV and 25%, with differences under 50% off and 85% right in sign). RPBE met it. Trends between faces are barely tested. No measured case had a halogen, a precursor or a large ligand, or was on Mo or a silicide.", "In all 26 whole reactions that were checked against tabulated enthalpies (of metal halides, carbonyls and RuO₄), all four methods put the way from the gaseous precursor to the film too far uphill, by a mean 1.6 to 1.9 eV a molecule (47% to 57% of the mean size). Their spread doesn't show this error, and how it's shared among the steps is unknown.", "A random 162 steps were searched again on PET-MAD alone, about three times as hard and from another seed. In rev-vdW-DF2 its top was over 0.1 eV lower (about 14% of a typical barrier) in 24, and that much higher in 11. Only 10 of the lower ones were converged saddles that lead to the products, and those were at most 0.5 eV lower.", "As a test of the program alone, VASP made r²SCAN+rVV10 single points on the same structures for 1099 steps of smaller fragments without spin. Its barriers differed from our DFT code's by a mean 0.004 eV (0.6% of their mean size), and by at most 0.03."], "outcome": "The top is a saddle that was converged on DFT's forces, with a negative curvature along its mode. DFT relaxations from its two sides gave the structures before and after it. Those could stop at 0.05 eV/Å, so either may be a shelf and no true minimum.", "top_above_the_reactants_eV": {"rev-vdW-DF2": 0.52, "r²SCAN+rVV10": 0.6, "optB88-vdW": 0.49, "RPBE": 0.47, "range": "0.13 eV, 25% of their mean size (0.11 eV without RPBE)"}, "reaction_energy_eV": {"rev-vdW-DF2": 0.27, "r²SCAN+rVV10": 0.38, "optB88-vdW": 0.24, "RPBE": 0.22, "range": "0.16 eV, 58% of their mean size (0.14 eV without RPBE)", "signs": "agree"}, "rates": {"about": "By transition-state theory, at kT/h over the highest in free energy of the top and the two sides, with no tunnelling, diffusion or count of equivalent paths. Where two fragments meet, a constant is per site, and is to be multiplied by both coverages. The adsorbate's atoms vibrate harmonically on a rigid slab, with imaginary modes and those under 50 cm⁻¹ raised to that, which understates the entropy of what is loosely bound.", "°C": [200, 300, 400], "forward": {"rev-vdW-DF2_zero_point_change_to_the_top_eV": 0.0, "rev-vdW-DF2_prefactor_over_the_top_at_300_°C_per_s": "3.7e+12", "log10_rate_constant_per_s": {"rev-vdW-DF2": [7.1, 8.1, 8.7], "r²SCAN+rVV10": [6.2, 7.3, 8.1], "optB88-vdW": [7.3, 8.3, 8.9], "RPBE": [7.6, 8.5, 9.1], "range": [1.4, 1.2, 1.0], "range_without_RPBE": [1.1, 1.0, 0.8]}}, "backward": {"rev-vdW-DF2_zero_point_change_to_the_top_eV": 0.01, "rev-vdW-DF2_prefactor_over_the_top_at_300_°C_per_s": "3.9e+12", "log10_rate_constant_per_s": {"rev-vdW-DF2": [9.9, 10.4, 10.7], "r²SCAN+rVV10": [10.1, 10.6, 10.9], "optB88-vdW": [9.8, 10.3, 10.7], "RPBE": [9.9, 10.4, 10.7], "range": [0.3, 0.3, 0.2], "range_without_RPBE": [0.3, 0.3, 0.2]}}}, "in_rev-vdW-DF2": {"apart": {"TaF4*": "Ta to 4 Al and 1 Ta; F to 1 Al (×4)", "TaF3*": "Ta to 4 Al and 1 Ta; F to 1 Al (×3)", "F*": "F to 2 Al"}, "along_the_path": {"before": {"eV_against_the_top_on_the_structures_mesh": -0.55, "parting_Ta1–F4_Å": 2.03, "bonded": "Ta to 4 Al and 1 Ta; F to 1 Al (×4)"}, "top": {"eV_against_the_top_on_the_structures_mesh": 0.0, "parting_Ta1–F4_Å": 2.75, "bonded": "Ta to 4 Al and 1 Ta; F to 1 Al (×2); F to 2 Al"}, "after": {"eV_against_the_top_on_the_structures_mesh": -0.09, "parting_Ta1–F4_Å": 3.1, "bonded": "Ta to 4 Al and 1 Ta; F to 1 Al (×2); F to 2 Al"}}, "at_the_top": {"bonds_to_the_slab_Å": {"Ta1–Ta(s)": [2.63], "Ta1–Al(s)": [2.78, 2.85, 2.93, 3.07], "F3–Al(s)": [1.9], "F4–Al(s)": [1.77, 2.37], "F5–Al(s)": [1.92]}, "own_bonds_Å": {"Ta1–F2": 1.89, "Ta1–F3": 2.08, "Ta1–F5": 2.12}, "bader_charge_e": -2.1, "bader_charges_e": {"Ta1": 1.19, "F2": -0.68, "F3": -0.85, "F4": -0.93, "F5": -0.83}, "work_function_eV": {"clean": 4.01, "with_it": 4.36}, "d_band_centre_of_the_bonded_atoms_when_clean_eV": 0.47, "largest_move_of_a_slab_atom_Å": 0.23, "wavenumbers_cm-1": "79i 65 100 108 127 171 178 199 226 240 310 382 427 463 608", "structure_Å": "Ta1 0.00 0.00 1.39; F2 1.66 0.39 2.21; F3 -1.53 -1.33 1.85; F4 0.45 2.71 1.54; F5 -1.61 1.28 1.88; Ta(s) -0.06 0.17 -1.24; Al(s) 1.30 -2.14 0.18; Al(s) -1.47 2.25 0.22; Al(s) -1.45 -2.09 0.11; Al(s) 1.38 2.40 0.06"}}, "run_times": ["a search for a fragment's poses with the learned potential PET-MAD (89 atoms): 525 s on 16 vCPUs (AMD EPYC).", "a search for a step's saddles with the learned potential PET-MAD (89 atoms): 577 s on 16 vCPUs (Intel Xeon).", "rev-vdW-DF2 search for a saddle and its ends in our DFT code, with the learned potential PET-MAD choosing the steps, 2 runs (89 atoms): 349 to 394 s each on 16 vCPUs (AMD EPYC).", "rev-vdW-DF2 relaxation of a slab in our DFT code (84 atoms): 35 s on 16 vCPUs (AMD EPYC).", "rev-vdW-DF2 single point on a slab in our DFT code, with a search for lower electronic states, 3 runs (84 to 89 atoms): 15 to 683 s each on 16 vCPUs (AMD EPYC, Intel Xeon).", "r²SCAN+rVV10 single point on a slab in our DFT code, with a search for lower electronic states, 2 runs (84 to 89 atoms): 89 to 110 s each on 16 vCPUs (AMD EPYC).", "optB88-vdW single point on a slab in our DFT code, with a search for lower electronic states, 2 runs (84 to 89 atoms): 40 to 43 s each on 16 vCPUs (AMD EPYC).", "RPBE single point on a slab in our DFT code, with a search for lower electronic states, 2 runs (84 to 89 atoms): 25 to 48 s each on 16 vCPUs (AMD EPYC, Intel Xeon).", "searches for saddles and their ends with a learned potential, and not DFT (89 atoms): 27 s on one shared H100.", "rev-vdW-DF2 force constants of an adsorbate by finite differences in our DFT code (89 atoms): 418 s on 16 vCPUs (AMD EPYC)."]}